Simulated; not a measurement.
{"material": "amorphous Si₉₁Al₉ oxynitride with 9% N", "family": "silicate glasses and oxynitrides", "design": {"base": "Si", "second": "Al", "second_percent": 9, "third": null, "third_percent": 0, "fourth": null, "fourth_percent": 0, "nitrogen": 9}, "nominal_atomic_percent": {"Al": 3.14, "N": 5.87, "O": 59.3, "Si": 31.7}, "method": "One cell of this glass, which learned potentials quenched from the melt and DFT then relaxed. One cell's values scatter about the glass's. Springs kept the hot anions from pairing. So fast a quench leaves more disorder than a real glass has, and the composition may really crystallise or unmix. VASP then calculated the cells in r²SCAN+rVV10 at one k-point, without spin. A cell counts as relaxed if no force is over 0.15 eV/Å. A learned potential proposes how the ions follow a strain or a field, and directions in which it slides are pinned. That can leave one cell's modulus a fifth too high. The moduli are Voigt's averages, an upper bound. Neighbours are counted within 1.32 times the cation's usual distance to its three nearest anions, and their means are over the cations. The mean bond length averages each kind of bond's median. The formation energy is from the elements' crystals and molecules, whose runs had their own cutoff and k-meshes, with no correction. The electrons' responses are plain r²SCAN's. The spectrum is of independent electrons on a finer mesh, with the empty bands raised by HSE06's shift. Tauc's line is fitted where α is 30,000 to 200,000 per cm, and no gap is given where it ends well below the cells' lowest transitions. The index is at 633 nm, from ε∞ in a finite field, with that spectrum's dispersion.", "check_against_measurements": {"summary": "Against measurements on dense films and bulk glasses of oxides and oxynitrides, this method's mean error, and its root-mean-square error in a change, were: density 1% low and 5% (45 cases); Young's modulus 18% low and 21% (29 cases); index 1% high and 3% (34 cases); dielectric constant κ 3% low and 37% (76 cases); Tauc gap 13% low and 23% (31 cases, and 1 with no value). Over amorphous materials of all sorts, they were 1% high and 2% for 50 bond lengths, and 1% high and 13% for 53 coordination numbers. No formation energy or thermal conductivity was compared.", "properties": {"density": {"bar": "met", "least_change_taken_as_resolved": "12%"}, "Young's modulus": {"bar": "missed, with an error in a change of 21% (23% among films), against a bar of 11% and 64% for predicting no change", "least_change_taken_as_resolved": "26%"}, "refractive index": {"bar": "missed, with an error in a change of 4.1% among films, against a bar of 3.5% and 19% for predicting no change", "least_change_taken_as_resolved": "7%"}, "dielectric constant κ": {"bar": "missed, with an error in a change of 37% (45% among films), against a bar of 15% and 90% for predicting no change", "least_change_taken_as_resolved": "57%"}, "Tauc gap": {"bar": "missed, with an error in a change of 23%, against a bar of 9% and 39% for predicting no change", "least_change_taken_as_resolved": "26%"}, "mean bond length": {"bar": "missed, with an error in a change of 2.7% among films, against a bar of 2% and 22% for predicting no change", "least_change_taken_as_resolved": "4%"}, "mean coordination number": {"bar": "missed, with an error in a change of 13% (15% among films), against a bar of 10% and 69% for predicting no change", "least_change_taken_as_resolved": "17%"}}}, "atoms_in_the_cell": {"Al": 4, "N": 6, "O": 61, "Si": 32}, "density_g_per_cm3": 2.322, "youngs_modulus_gpa": 83.108, "mean_coordination": 4.0, "mean_bond_length_angstrom": 1.648, "formation_energy_ev_per_atom": -2.78, "static_dielectric_constant": 4.286, "refractive_index": 1.516, "tauc_gap_ev": 7.009, "bulk_modulus_gpa": 51.236, "shear_modulus_gpa": 33.793, "electronic_dielectric_constant": 2.269, "hse06_gap_between_levels_at_gamma_ev": 5.866, "failures": [], "structure_from_the_learned_potential": {"cubic_cell_side_angstrom": 11.404, "positions_angstrom": {"Al": [[3.207, 3.349, 7.742], [8.523, 7.194, 8.454], [5.768, 2.914, 9.093], [1.688, 7.814, 0.161]], "N": [[7.409, 9.12, 0.719], [2.884, 9.704, 11.107], [2.674, 10.831, 1.976], [2.509, 1.941, 6.799], [10.308, 7.452, 8.8], [7.331, 8.107, 9.468]], "O": [[4.489, 8.112, 9.418], [7.593, 11.162, 2.648], [5.733, 1.763, 2.546], [1.852, 4.272, 7.206], [3.922, 5.679, 2.012], [4.895, 9.073, 1.623], [11.013, 5.538, 6.879], [9.386, 9.597, 10.249], [0.317, 2.567, 8.4], [2.838, 3.726, 0.775], [4.48, 10.706, 9.175], [4.862, 2.978, 10.563], [1.28, 5.396, 2.246], [9.176, 5.275, 8.729], [7.302, 3.555, 8.86], [7.469, 2.214, 4.032], [0.683, 8.542, 6.463], [5.759, 1.354, 8.453], [0.481, 2.993, 11.033], [2.418, 9.163, 8.443], [5.999, 5.994, 8.836], [6.18, 6.979, 2.403], [0.334, 5.067, 9.421], [9.987, 4.188, 1.091], [8.547, 8.676, 3.057], [9.453, 2.997, 10.244], [8.958, 4.462, 5.818], [2.263, 6.194, 11.345], [4.81, 4.004, 7.834], [11.07, 4.892, 4.253], [1.447, 10.97, 6.764], [11.384, 9.908, 8.687], [1.22, 9.568, 4.025], [4.048, 11.074, 6.255], [10.599, 7.069, 3.0], [4.589, 6.618, 4.358], [0.266, 0.286, 2.789], [8.219, 6.371, 4.286], [4.456, 6.639, 6.878], [6.523, 5.19, 6.202], [2.548, 3.319, 9.563], [7.536, 3.749, 1.805], [8.238, 6.983, 6.788], [2.306, 0.522, 4.479], [5.737, 4.434, 3.441], [0.606, 11.33, 0.224], [9.768, 10.411, 1.457], [10.134, 1.56, 1.02], [5.506, 8.856, 5.563], [7.025, 10.775, 9.87], [2.914, 1.215, 11.202], [8.561, 6.305, 1.722], [6.387, 10.537, 7.285], [6.091, 11.347, 4.714], [0.242, 8.381, 10.927], [7.971, 5.018, 10.99], [2.34, 8.14, 1.749], [11.229, 2.996, 5.91], [5.712, 7.084, 11.345], [1.318, 6.914, 4.429], [3.053, 8.443, 5.511]], "Si": [[6.721, 0.809, 3.516], [5.472, 5.491, 7.383], [10.876, 0.17, 1.38], [1.117, 9.639, 7.591], [3.58, 9.439, 9.519], [10.367, 2.905, 0.184], [2.632, 0.43, 6.076], [2.566, 5.276, 1.236], [3.348, 2.774, 10.989], [1.048, 2.856, 6.94], [5.128, 5.902, 3.036], [6.102, 8.051, 1.179], [8.331, 9.877, 1.979], [7.996, 5.775, 5.78], [4.428, 7.638, 5.577], [5.506, 10.45, 5.929], [1.509, 8.367, 5.072], [0.863, 3.54, 9.56], [3.333, 9.35, 1.418], [8.976, 7.113, 3.065], [7.791, 9.432, 10.428], [2.222, 11.26, 0.351], [10.566, 4.474, 5.716], [0.397, 6.062, 3.427], [10.711, 8.821, 9.703], [8.463, 4.16, 9.706], [1.628, 10.993, 3.352], [6.59, 3.139, 2.957], [5.958, 11.208, 8.707], [8.494, 4.839, 1.106], [10.739, 5.878, 8.434], [5.866, 7.336, 9.752]]}}, "structure_relaxed_by_dft": {"cubic_cell_side_angstrom": 11.39, "positions_angstrom": {"Al": [[3.204, 3.348, 7.729], [8.523, 7.192, 8.44], [5.769, 2.914, 9.072], [1.689, 7.799, 0.167]], "N": [[7.402, 9.105, 0.72], [2.873, 9.678, 11.094], [2.662, 10.811, 1.972], [2.515, 1.954, 6.771], [10.305, 7.457, 8.785], [7.325, 8.094, 9.454]], "O": [[4.489, 8.096, 9.418], [7.59, 11.157, 2.637], [5.724, 1.765, 2.552], [1.844, 4.275, 7.212], [3.926, 5.663, 2.007], [4.891, 9.06, 1.624], [10.991, 5.525, 6.866], [9.372, 9.595, 10.235], [0.32, 2.558, 8.392], [2.835, 3.711, 0.775], [4.459, 10.688, 9.158], [4.871, 2.978, 10.549], [1.281, 5.387, 2.237], [9.164, 5.291, 8.721], [7.301, 3.55, 8.823], [7.478, 2.214, 4.025], [0.665, 8.539, 6.454], [5.736, 1.353, 8.443], [0.487, 2.999, 11.025], [2.41, 9.126, 8.43], [5.988, 5.973, 8.832], [6.177, 6.976, 2.419], [0.34, 5.064, 9.41], [9.975, 4.202, 1.084], [8.53, 8.671, 3.061], [9.448, 3.009, 10.222], [8.936, 4.447, 5.808], [2.274, 6.183, 11.319], [4.806, 3.996, 7.823], [11.054, 4.879, 4.242], [1.459, 10.961, 6.771], [11.379, 9.911, 8.696], [1.215, 9.553, 4.011], [4.051, 11.058, 6.246], [10.583, 7.058, 2.992], [4.568, 6.607, 4.36], [0.262, 0.295, 2.78], [8.208, 6.355, 4.273], [4.445, 6.636, 6.882], [6.502, 5.183, 6.187], [2.555, 3.308, 9.548], [7.524, 3.753, 1.802], [8.216, 6.971, 6.781], [2.302, 0.516, 4.475], [5.74, 4.434, 3.455], [0.603, 11.315, 0.215], [9.759, 10.392, 1.451], [10.112, 1.561, 1.008], [5.5, 8.84, 5.557], [7.001, 10.762, 9.873], [2.915, 1.206, 11.178], [8.541, 6.315, 1.702], [6.383, 10.516, 7.289], [6.103, 11.327, 4.711], [0.238, 8.372, 10.932], [7.942, 5.013, 10.965], [2.349, 8.111, 1.756], [11.21, 2.984, 5.902], [5.714, 7.065, 11.338], [1.312, 6.901, 4.426], [3.041, 8.438, 5.51]], "Si": [[6.723, 0.811, 3.514], [5.46, 5.481, 7.377], [10.858, 0.173, 1.371], [1.113, 9.629, 7.586], [3.568, 9.413, 9.508], [10.356, 2.912, 0.182], [2.638, 0.435, 6.071], [2.57, 5.267, 1.23], [3.354, 2.766, 10.974], [1.048, 2.851, 6.928], [5.121, 5.896, 3.041], [6.099, 8.036, 1.186], [8.321, 9.866, 1.976], [7.978, 5.765, 5.768], [4.414, 7.63, 5.577], [5.51, 10.435, 5.927], [1.497, 8.356, 5.066], [0.87, 3.538, 9.549], [3.329, 9.334, 1.425], [8.96, 7.107, 3.055], [7.778, 9.419, 10.417], [2.219, 11.24, 0.346], [10.545, 4.46, 5.704], [0.395, 6.05, 3.416], [10.7, 8.818, 9.702], [8.451, 4.164, 9.68], [1.62, 10.982, 3.345], [6.586, 3.14, 2.96], [5.941, 11.193, 8.705], [8.475, 4.844, 1.094], [10.737, 5.884, 8.423], [5.866, 7.318, 9.745]]}}, "run_times": ["melt and quench on the learned potential PET-MAD-S 1.6 (with VASP's single points, to correct its pressure), 6 runs (98 to 103 atoms): 6,279 to 7,571 s each on 4 vCPUs (AMD EPYC).", "r²SCAN+rVV10 relaxation in VASP, 6 runs (98 to 103 atoms): 372 to 1,783 s each on 16 vCPUs (AMD EPYC).", "r²SCAN response to a field in VASP, 4 runs (98 to 103 atoms): 1,293 to 1,716 s each on 16 vCPUs (AMD EPYC).", "r²SCAN response to a field in VASP (again, by damped steps, as the Born charges had missed their sum rule), 4 runs (98 to 103 atoms): 1,289 to 2,107 s each on 16 vCPUs (AMD EPYC).", "r²SCAN+rVV10 force constants in VASP, 4 runs (98 to 103 atoms): 431 to 864 s each on 16 vCPUs (AMD EPYC).", "r²SCAN+rVV10 elastic constants in VASP, 6 runs (98 to 103 atoms): 842 to 1,275 s each on 16 vCPUs (AMD EPYC, Intel Xeon).", "HSE06 levels in VASP, 4 runs (98 to 103 atoms): 111 to 199 s each on 16 vCPUs (AMD EPYC).", "r²SCAN optical spectrum in VASP, 4 runs (98 to 103 atoms): 530 to 693 s each on 16 vCPUs (AMD EPYC, Intel Xeon)."]}